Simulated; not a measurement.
{"formula": "ZnSnO3", "space_group": "R3c", "property": "point defect", "of": {"defect": "Cl on O's site"}, "method": {"name": "r²SCAN supercell at one k-point, searched from several starting structures in PBEsol, relaxed in VASP, given its energies by single points in our DFT code, corrected for its size, and set against HSE06's band edges", "program": "VASP 6.6.1 for the supercells' structures, with our DFT code for their energies, our DFT code for the band edges and the permittivity, and pydefect 0.10.1 for the correction", "known_error": "Twenty donors' levels were 0.15 eV from measured ones on average, but the seven deeper than 0.1 eV were 0.4 off and the worst 1.4; formation energies were 0.5 eV off for Schottky and Frenkel pairs, nearly all in halides, and a like calculation of neutral oxygen vacancies was 0.8 eV off. All those tests but the oxygen vacancies' had VASP's energies for the supercells, and not our DFT code's. The cells weren't relaxed again in our DFT code, which would usually change the energies only slightly."}, "notes": ["Charges from +1 to −1 were calculated, in a supercell of 80 atoms whose images lie 10.5 Å apart. There, at one mean-value k-point, away from Γ, VASP relaxed eight defect structures with PBEsol, and then, with r²SCAN, the best at each charge that the defect held. A relaxation stops, often at its first step in the second functional, once it is predicted to gain under 4 meV more in the first or 8 meV in the second, and that gain is counted. One that runs out of steps may have up to 50 meV left. The size correction (after Kumagai and Oba) uses a static permittivity of 13 to 22 by axis.", "The remaining notes are on the crystal's structure and ground state.", "The gap of an oxide of Zn, Cd, In or tetravalent Sn in r²SCAN is often half the real one."], "caution": "Some of these results are doubtful; see the notes after them.", "structure": {"cell": {"a": 5.27, "c": 14.02}, "sites": [["Zn", "6a", 0, 0, 0], ["Sn", "6a", 0, 0, 0.2179], ["O", "18b", 0.0358, 0.3569, 0.2876]], "relaxed_in": "r²SCAN", "starting_structure": "a calculated one from the Materials Project"}, "values": {"host_band_gap_eV": 3.14, "stable_charges": [1, 0], "further_charges_may_be_stable": true, "transition_levels": [{"charges": "+1/0", "above_valence_band_eV": 3.13, "below_conduction_band_eV": 0.01, "kind": "shallow donor"}], "formation_energy_with_fermi_level_at_valence_band_top_eV": {"+1": -0.75, "0": 2.38}, "formation_energy_with_fermi_level_in_mid_gap_eV": 0.82, "growth_for_these_energies": {"favours_the_defect": "most", "chemical_potentials_from_elements_at_0_K_eV": {"Cl": -1.84, "O": -2.8}, "in_equilibrium_with": ["the phases into which the crystal would decompose, in its place", "elemental Sn", "solid SnO₂ from the Materials Project", "solid ZnCl₂ from the Materials Project"]}}, "ground_state": {"method": "r²SCAN", "program": "our DFT code", "energy_above_hull_meV_per_atom": 32, "magnetic_order": "none"}, "notes_on_the_results": {"notes": ["Aligned by the mean electrostatic potential, HSE06's valence-band top lies 0.94 eV below r²SCAN's, and its conduction-band bottom 0.19 eV above r²SCAN's, whose gap is 2.01 eV with the supercell's settings. These values leave out spin–orbit coupling, which hardly changes the ground state's gap. Unless it is said below, a deep level stays put while those edges move, so its depth changes by that edge's shift.", "The formation energies and levels are from single points in our DFT code with r²SCAN, at the same k-point, on the structures that VASP relaxed: the perfect cell's and the defect's at a charge of +1. The elements' energies are our DFT code's too, as the chemical potentials are. The structures, the spins, the orbitals that decide which states count and the band masses are VASP's. So are r²SCAN's own gap and band edges above.", "The level (+1/0) is shallow: no deeper state of its electron was found by a search that began in PBEsol, and a hydrogen-like model with a calculated band mass of 0.23 free-electron masses binds it by roughly 0.013 eV.", "At a charge of +1, it has 2 Zn at 2.24 to 2.56 Å and 2 Sn at 2.37 to 2.47 Å, where O had 2 Zn at 1.99 to 2.33 Å and 2 Sn at 2.04 to 2.10 Å.", "These energies put the crystal 32 meV per atom above its competing phases of other formulas, so it is taken as level with them, which narrows the chemical potentials' range or fixes them.", "At a charge of −1 the extra electrons spread widely from each of the search's usual starting structures that settled in PBEsol, whose conduction band lies too low. So four distorted starting structures were relaxed again at a k-point where that band lies 0.81 eV higher. None gave a settled structure with those electrons localised in the gap. A DX centre isn't ruled out.", "Cl₂ and O₂ are taken as no richer than at 1000 K and 1 bar, and all else is at 0 K. With the Fermi level less than 0.75 eV above the valence-band top its energy is below zero, so it would form until it had pushed the Fermi level back.", "Only the nearest neighbours are listed, so longer bonds may be left out. HSE06 often makes so wide a gap too narrow, by a few tenths of an eV or, in the widest, by over 2 eV, so levels may lie further from one edge or both than is given, and one just inside the true gap may be missed. The edges' error also passes into the formation energies of charged states, and of those with a shallow or localised carrier.", "The remaining notes are on the crystal's structure and ground state.", "Only estimates put some other structures of this formula higher, so one may still be lower. They rest partly on a stored DFT result in VASP's r²SCAN+rVV10, shifted by a fit to the scale of our DFT code's r²SCAN, and partly on a structure that a learned potential relaxed, and DFT didn't."]}, "run_times": {"this_property": ["Our DFT code, r²SCAN single point, 3 runs: from 4 s (10 atoms, 108 k-points) to 2.4 min (80 atoms, 1 k-point) on 4 vCPUs, summing to 3.2 min.", "Our DFT code, HSE06 single point (10 atoms, 108 k-points): 14 s on 16 vCPUs (Intel Xeon).", "Our DFT code, r²SCAN single point with band energies (10 atoms, 196 k-points, bands at 4 k-points): 5 s on 4 vCPUs (AMD EPYC).", "Our DFT code, r²SCAN DFPT Γ-point phonons, permittivity and Born charges with their ground state (10 atoms, 5×5×5 k-mesh, further k-points of its own for the field's response): 28 s on 16 vCPUs (AMD EPYC).", "pydefect, finite-size charge corrections, 9 runs: 1 to 3 s each on 4 vCPUs, summing to 18 s.", "Its runs, timed or not, include those on the perfect crystal, and any on an element, but not those behind its hull of competing phases."]}}